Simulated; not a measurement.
{"formula": "KAsH", "space_group": "C2/m", "property": "effective masses", "method": {"name": "r²SCAN without spin–orbit coupling or phonons, as the bare bands' conductivity masses, averaged over each edge's carriers at 300 K", "program": "The DFT code and BoltzTraP2 26.3.1"}, "notes": ["A carrier's mass is the harmonic mean over directions.", "The distance to the next band is the least at one k-point, among the states within 0.1 eV of the edge.", "Coordinates of k are in the reciprocal axes of the conventional cell."], "caution": "Some of these results are doubtful; see the notes after them.", "values": {"electron_mass_mₑ": 0.44, "electron_masses_by_direction_mₑ": {"at 30° from the normal to the ab plane": 0.29, "along b": 0.52, "at 9° from [10−1]": 0.74}, "electron_density_of_states_mass_mₑ": 0.73, "effective_density_of_conduction_states_at_300_K_per_cm3": 1.6e+19, "conduction_bottom_at": "near k = (0.68, 0, 0.14)", "distance_to_the_next_conduction_band_eV": 0.91, "hole_mass_mₑ": 0.52, "hole_masses_by_direction_mₑ": {"along b": 0.27, "at 20° from [10−1]": 0.9, "at 27° from [101]": 0.95}, "hole_density_of_states_mass_mₑ": 0.58, "effective_density_of_valence_states_at_300_K_per_cm3": 1.1e+19, "valence_top_at": "zone-boundary point k = (1, 0, 0)", "distance_to_the_next_valence_band_eV": 2.39}, "structure": {"cell": {"a": 11.686, "b": 5.191, "c": 4.627, "beta": 93.26}, "sites": [["K", "4i", 0.1259, 0, 0.2241], ["As", "4i", 0.4183, 0, 0.3141], ["H", "4i", 0.3318, 0, 0.5537]], "relaxed_in": "r²SCAN", "starting_structure": "a calculated one from the Alexandria database"}, "ground_state": {"method": "r²SCAN", "program": "dft", "energy_above_hull_meV_per_atom": 21, "magnetic_order": "none"}, "notes_on_the_results": {"notes": ["The gap of these bands, 0.48 eV, is well under HSE06's with spin–orbit coupling, 0.85, so a light band's mass is probably too light.", "The remaining notes are on the crystal's structure and ground state.", "The crystal's relaxation began in space group P-1 with 6 atoms in the primitive cell, and ended within 0.03 Å of the higher symmetry of space group C2/m.", "In r²SCAN, a gap as narrow as this crystal's is often half the real one, or less."], "on_the_method": {"known_error": "These bands' gap is far from HSE06's, which our tests don't cover, and a light band's mass can then be off by a factor of two or more."}}, "run_times": {"this_property": ["r²SCAN single point with band energies, 5 runs (6 atoms, 160 k-points): from 3 s (bands at 252 k-points) to 14 s (bands at 320 k-points) on 16 vCPUs, summing to 42 s.", "r²SCAN single point with band energies (6 atoms, 160 k-points, bands at 1 k-point): 17 s on 4 vCPUs (Intel Xeon).", "BoltzTraP2, band interpolation and Boltzmann transport (6 atoms, 2 bands, 716 irreducible k-points): 16 s on 4 vCPUs (AMD EPYC).", "Together these used 13 vCPU-minutes."]}}